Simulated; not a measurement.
{"formula": "Ba6AsSe3S2", "space_group": "C2/m", "property": "magnetic ground state among collinear orders", "method": {"name": "r²SCAN+rVV10", "program": "dft", "known_error": "On insulators without a U in our tests, it told rightly whether a magnet has a net moment or is an antiferromagnet in 124 of 135, missed measured ordered moments by 0.4 μB on average, and gave an order to 9 of 22 that really have none. Its competing phases and elements may have used any of our builds. Put on one zero, their energies agreed within 0.13 meV per atom in nine of ten, but about one magnetic run in fifty ended in another state."}, "notes": ["The moments are spins alone, and a site's is that within a sphere whose radius is about 0.4 of its atom's shortest bond.", "Where the moments lie on non-metals, the gap in r²SCAN+rVV10 can be far narrower than a hybrid functional's."], "caution": "Some of these results are doubtful; see the notes after them.", "structure": {"cell": {"a": 8.092, "b": 14.002, "c": 7.926, "beta": 109.72}, "sites": [["Ba", "4i", 0.2624, 0, 0.7563], ["Ba", "8j", 0.2463, 0.3281, 0.7561], ["As", "2a", 0, 0, 0], ["Se", "2d", 0, 0.5, 0.5], ["Se", "4h", 0, 0.1628, 0.5], ["S", "4g", 0, 0.3327, 0]], "relaxed_in": "r²SCAN+rVV10", "starting_structure": "a calculated one from the Alexandria database"}, "values": {"magnetic_order": "antiferromagnetic", "kind_of_order_is_decided_in_this_method": true, "net_moment_μB_per_formula_unit": 0.0, "site_moments_μB": {"As": [0.57, -0.57]}, "list_of_orders": [{"order": "the ground state's order (spins opposed in all of the As–As pairs at 7.93 Å and none at 8.09 Å)", "energy_meV_per_magnetic_atom": -2.0}, {"order": "spins opposed in none of the As–As pairs at 7.93 Å and half at 8.09 Å", "energy_meV_per_magnetic_atom": -1.4}, {"order": "spins opposed in none of the As–As pairs at 7.93 Å and all at 8.09 Å", "energy_meV_per_magnetic_atom": -1.0}, {"order": "spins opposed in all of the As–As pairs at 7.93 Å and all at 8.09 Å", "energy_meV_per_magnetic_atom": -0.9}, {"order": "parallel spins", "energy_meV_per_magnetic_atom": 0}]}, "ground_state": {"method": "r²SCAN+rVV10", "program": "dft", "energy_above_hull_meV_per_atom": 79}, "notes_on_the_results": {"notes": ["By their coarse meshes of k-points, the list's energies can be several meV off.", "Spins are opposed in all of the As–As pairs at 7.93 Å and in none at 8.09 Å. The spins form alternating (001) layers, 7.5 Å apart. With its spins parallel, the net moment is 1.00 μB per formula unit, which counts the spin outside the spheres too.", "This is the lowest state found from seven collinear starts. The list's distances and energies, per As, are from rougher runs with fewer k-points, on the structure relaxed from parallel spins. With the full k-points, and relaxed only where that promised a gain, this state lies 2.1 meV per As below parallel spins. Relaxing this order promised next to no gain, so its structure is the one to which the parallel start relaxed. The list leaves out further states, from −0.6 up."]}}